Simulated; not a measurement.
{"formula": "CuNbF6", "space_group": "R-3", "property": "relaxed structure and formation energy", "method": {"name": "r²SCAN", "program": "dft", "known_error": "On oxides and halides in our tests, it missed measured formation enthalpies by 0.07 eV per atom and volumes by 1% on average. Its competing phases and elements may have used any of our builds. Put on one zero, their energies agreed within 0.13 meV per atom in nine of ten, but about one magnetic run in fifty ended in another state."}, "notes": ["The hull is built from a list of measured and predicted phases of these elements, in the same method. Most of those were relaxed by a learned potential and then loosely by DFT, which in a few left the potential's cell as it was.", "In our tests the cohesive energies of 22 transition metals missed by 0.4 eV per atom on average, and a compound carries its elements' errors in proportion.", "The formation energy is relative to fcc Cu, bcc Nb and F₂ molecules.", "r²SCAN puts Cu's and Ag's filled d levels too high, so such a compound's gap is typically 1 to 2 eV too narrow, and can close."], "structure": {"cell": {"a": 5.155, "c": 14.287}, "sites": [["Cu", "3a", 0, 0, 0], ["Nb", "3b", 0, 0, 0.5], ["F", "18f", 0.0191, 0.3756, 0.245]], "relaxed_in": "r²SCAN", "before_relaxation": {"source": "a calculated one, made by putting other elements into a structure from the Materials Project or the Crystallography Open Database and relaxing it with the learned potential PET-OMat", "space_group": "R-3", "cell": {"a": 5.413, "c": 14.54}, "sites": [["Cu", "3a", 0, 0, 0], ["Nb", "3b", 0, 0, 0.5], ["F", "18f", 0.0159, 0.4022, 0.245]]}}, "values": {"formation_energy_eV_per_atom": -2.824, "energy_above_hull_meV_per_atom": 24, "cohesive_energy_eV_per_atom": 4.77, "band_gap_eV": 0.92, "gap_is_direct": false, "least_direct_gap_eV": 0.94, "density_g_per_cm3": 4.1, "volume_Å3_per_atom": 13.7, "magnetic_order": "none", "dimensions_of_bonding": 3, "is_polar": false, "nearest_neighbours_Å": {"Nb–F": 1.92, "Cu–F": 2.13}, "neighbours": {"Cu": "6 F at 2.13 Å [CuF₆ octahedron]", "Nb": "6 F at 1.92 Å [NbF₆ octahedron]", "F": "1 Nb at 1.92 Å and 1 Cu at 2.13 Å (Nb–F–Cu 140°)"}, "shortest_distances_of_other_pairs_Å": {"Cu–Nb": 3.81}, "lowest_mixture_of_other_formulas": [{"formula": "NbF5", "space_group": "C2/m", "share_of_atoms": 0.75, "formation_energy_eV_per_atom": -3.339, "structure_is_from": "the Materials Project"}, {"formula": "CuF2", "space_group": "P2_1/c", "share_of_atoms": 0.188, "formation_energy_eV_per_atom": -1.833, "structure_is_from": "the Materials Project"}, {"formula": "Cu", "share_of_atoms": 0.062}], "energy_above_that_mixture_meV_per_atom": 24}, "notes_on_the_results": {"notes": ["DFT reaches this structure both by itself and after a learned potential has taken the relaxation's first steps. No distortion of lower symmetry was looked for, except any that an order of spins or orbitals brings, so the crystal may be unstable against one.", "Through its 6 F, Cu shares corners with 6 Nb. Through its 6 F, Nb shares corners with 6 Cu.", "Another structure of this formula, one from OQMD in space group Fm-3m, lies 22 meV per atom above the crystal.", "No moments survive from a start with parallel spins.", "The band gap is indirect, from the zone-boundary point k = (0.5, 0, 0.5) to the zone-boundary point k = (0, 0.5, 1). The least direct gap lies at the zone-boundary point k = (0.5, 0, 0.5). Here k is in the reciprocal axes of the conventional cell."]}, "run_times": {"relaxation_and_ground_state": ["r²SCAN single point, 5 runs (8 atoms): from 6 s (98 k-points, spin-polarised) to 11 s (8×8×8 k-mesh) on 4 vCPUs (Intel Xeon), summing to 47 s.", "r²SCAN relaxation, 2 runs (8 atoms, 7 steps): 9 s (98 k-points) and 12 s (196 k-points) on 4 vCPUs (Intel Xeon).", "r²SCAN single point with band energies, 2 runs (8 atoms, 6×6×6 k-mesh): 8 s (bands at 78 k-points) and 25 s (bands at 248 k-points) on 4 vCPUs (Intel Xeon).", "Together these used 6.7 vCPU-minutes."]}}